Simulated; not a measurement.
{"formula": "Sc4AsTe3", "space_group": "I4/mmm", "property": "plasma frequency and Fermi velocity", "method": {"name": "r²SCAN", "program": "The DFT code and BoltzTraP2 26.3.1", "known_error": "In our tests on 28 metals, its plasma frequencies missed the measured ones by 13% in the median and were mostly too high, most of all in the magnets Fe and FeSn, at 1.7 and 2.6 times the measured."}, "notes": ["BoltzTraP2 interpolated the bands from 278 irreducible k-points. The sums over the Fermi surface are at 300 K, without spin–orbit coupling. The plasma frequency is Drude's, unscreened. All electrons are taken to have one mean free path λ, which isn't calculated. Correlations that make electrons heavier are left out."], "caution": "The crystal's structure or ground state is in some doubt; see the notes after the results.", "values": {"plasma_frequency_eV": 3.91, "rms_fermi_velocity_1e5_m_per_s": 5.46, "resistivity_times_mean_free_path_1e-16_ohm_m2": 18.1, "lowest_plasma_frequency_eV": 1.97, "highest_plasma_frequency_eV": 4.58, "resistivity_times_mean_free_path_along_best_axis_1e-16_ohm_m2": 13.4, "resistivity_times_mean_free_path_along_worst_axis_1e-16_ohm_m2": 60.4}, "structure": {"cell": {"a": 5.769, "c": 11.734}, "sites": [["Sc", "4c", 0, 0.5, 0], ["Sc", "4e", 0, 0, 0.222], ["As", "2a", 0, 0, 0], ["Te", "2b", 0, 0, 0.5], ["Te", "4d", 0, 0.5, 0.25]], "relaxed_in": "r²SCAN", "starting_structure": "a calculated one from the Alexandria database"}, "ground_state": {"method": "r²SCAN", "program": "dft", "energy_above_hull_meV_per_atom": 87, "magnetic_order": "none"}, "notes_on_the_results": {"notes": ["The plasma frequency is 4.58 eV in the ab plane and 1.97 along c, with a root mean square of 3.91. On their own k-mesh, these sums have 0.48 states per eV and atom at the Fermi level.", "The resistivity times λ is 13.4 × 10⁻¹⁶ Ω m² in the ab plane and 60.4 along c, with a harmonic mean of 18.1.", "The remaining notes are on the crystal's structure and ground state.", "Another structure of this formula, one from Alexandria in space group Cmmm, lies 37 meV per atom below the crystal."]}, "run_times": {"this_property": ["r²SCAN single point with band energies, 2 runs (8 atoms, 245 k-points): 10 s (bands at 46 k-points) and 13 s (bands at 105 k-points) on 4 vCPUs (AMD EPYC).", "r²SCAN single point with band energies, 3 runs (8 atoms, 245 k-points): from 13 s (bands at 278 k-points) to 16 s (bands at 320 k-points) on 16 vCPUs (AMD EPYC), summing to 45 s.", "BoltzTraP2, band interpolation and Boltzmann transport, 3 runs (8 atoms, 6 bands): from 3 s (46 irreducible k-points) to 4 s (278 irreducible k-points) on 4 vCPUs (AMD EPYC), summing to 10 s.", "Together these used 14 vCPU-minutes."]}}